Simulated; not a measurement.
{"formula": "LaAlV2O8", "space_group": "P-3m1", "property": "infrared spectrum", "method": {"name": "r²SCAN, from the harmonic vibrations at Γ and the Born charges", "program": "dft", "known_error": "In our tests of r²SCAN on 200 measured infrared and Raman lines of 41 crystals, half of the frequencies were within 1.6% and nine in ten within 7%, soft ones worst, but no intensity was compared with a measurement."}, "notes": ["By symmetry, the optical modes are 4A1g + 5Eg, seen in Raman spectra alone; 5A2u + 6Eu, seen in infrared spectra alone; and A1u + A2g, seen in neither.", "Only a few kinds of bond are examined in naming a mode's motion, so it may also stretch others.", "The lines are at their harmonic, transverse frequencies, and a negative one is imaginary. Stability away from Γ wasn't calculated. Intensities are areas, averaged over directions and for a mole of the formula as it's written. A relative one has the largest as 100, and is null where symmetry forbids the line. Brackets give the direction of the field that is absorbed. Only the main shares of the kinetic energy are given.", "The remaining notes are on the crystal's structure and ground state.", "In our tests on thirteen oxides of pentavalent V, the gap in r²SCAN was from 13% narrower than the measured one to 30% wider, and more often wider."], "caution": "Some of these results are doubtful; see the notes after them.", "structure": {"cell": {"a": 5.386, "c": 6.493}, "sites": [["La", "1a", 0, 0, 0], ["Al", "1b", 0, 0, 0.5], ["V", "2d", "1/3", "2/3", 0.2443], ["O", "2d", "1/3", "2/3", 0.9888], ["O", "6i", 0.1566, 0.8434, 0.3179]], "relaxed_in": "r²SCAN", "starting_structure": "a calculated one from the Alexandria database"}, "values": {"infrared_active_lines": 11, "strongest_line_cm-1": null, "as_calculated_for_the_unstable_structure": {"strongest_line_cm-1": 843, "its_intensity_km_per_mol": 5603, "total_intensity_km_per_mol": 11744, "highest_polar_longitudinal_frequency_cm-1": 987, "lines": [{"frequency_cm-1": -63, "symmetry": "Eu (⊥ c)", "relative_intensity": 4, "raman_active": false, "kinetic_energy": "La 47%, O 43%"}, {"frequency_cm-1": 68, "symmetry": "A2g", "relative_intensity": null, "raman_active": false, "kinetic_energy": "O 100%", "motion": "turns VO₄ groups"}, {"frequency_cm-1": 145, "symmetry": "Eg", "relative_intensity": null, "raman_active": true, "kinetic_energy": "O 89%", "motion": "turns VO₄ groups"}, {"frequency_cm-1": 165, "symmetry": "A1u", "relative_intensity": null, "raman_active": false, "kinetic_energy": "O 100%", "motion": "turns VO₄ groups"}, {"frequency_cm-1": 184, "symmetry": "Eg", "relative_intensity": null, "raman_active": true, "kinetic_energy": "O 72%, V 28%", "motion": "shifts VO₄ groups"}, {"frequency_cm-1": 186, "symmetry": "A2u (∥ c)", "relative_intensity": 5, "raman_active": false, "kinetic_energy": "La 61%, V 22%, O 17%"}, {"frequency_cm-1": 190, "symmetry": "Eu (⊥ c)", "relative_intensity": 5, "raman_active": false, "kinetic_energy": "O 75%, La 17%", "motion": "turns VO₄ groups"}, {"frequency_cm-1": 229, "symmetry": "A1g", "relative_intensity": null, "raman_active": true, "kinetic_energy": "V 68%, O 32%", "motion": "shifts VO₄ groups"}, {"frequency_cm-1": 331, "symmetry": "Eu (⊥ c)", "relative_intensity": 28, "raman_active": false, "kinetic_energy": "O 70%, Al 30%", "motion": "bends VO₄ groups"}, {"frequency_cm-1": 366, "symmetry": "A2u (∥ c)", "relative_intensity": 2, "raman_active": false, "kinetic_energy": "O 66%, V 24%", "motion": "bends VO₄ groups"}, {"frequency_cm-1": 367, "symmetry": "Eu (⊥ c)", "relative_intensity": 21, "raman_active": false, "kinetic_energy": "O 72%, Al 21%", "motion": "bends VO₄ groups"}, {"frequency_cm-1": 395, "symmetry": "Eg", "relative_intensity": null, "raman_active": true, "kinetic_energy": "O 99%", "motion": "bends VO₄ groups"}, {"frequency_cm-1": 423, "symmetry": "Eg", "relative_intensity": null, "raman_active": true, "kinetic_energy": "O 70%, V 30%", "motion": "bends VO₄ groups"}, {"frequency_cm-1": 466, "symmetry": "Eu (⊥ c)", "relative_intensity": 2, "raman_active": false, "kinetic_energy": "Al 36%, O 35%, V 29%", "motion": "stretches Al–O"}, {"frequency_cm-1": 466, "symmetry": "A1g", "relative_intensity": null, "raman_active": true, "kinetic_energy": "O 98%", "motion": "bends VO₄ groups"}, {"frequency_cm-1": 514, "symmetry": "A2u (∥ c)", "relative_intensity": 20, "raman_active": false, "kinetic_energy": "Al 81%, O 17%", "motion": "stretches Al–O"}, {"frequency_cm-1": 800, "symmetry": "Eg", "relative_intensity": null, "raman_active": true, "kinetic_energy": "O 69%, V 31%", "motion": "stretches V–O antisymmetrically"}, {"frequency_cm-1": 843, "symmetry": "Eu (⊥ c)", "relative_intensity": 100, "raman_active": false, "kinetic_energy": "O 73%, V 27%", "motion": "stretches V–O antisymmetrically"}, {"frequency_cm-1": 896, "symmetry": "A2u (∥ c)", "relative_intensity": 22, "raman_active": false, "kinetic_energy": "O 72%, V 27%", "motion": "stretches V–O antisymmetrically"}, {"frequency_cm-1": 924, "symmetry": "A1g", "relative_intensity": null, "raman_active": true, "kinetic_energy": "O 75%, V 25%", "motion": "stretches V–O"}, {"frequency_cm-1": 959, "symmetry": "A2u (∥ c)", "relative_intensity": 0, "raman_active": false, "kinetic_energy": "O 96%", "motion": "stretches V–O symmetrically"}, {"frequency_cm-1": 979, "symmetry": "A1g", "relative_intensity": null, "raman_active": true, "kinetic_energy": "O 94%", "motion": "stretches V–O"}]}}, "ground_state": {"method": "r²SCAN", "program": "dft", "energy_above_hull_meV_per_atom": 39, "magnetic_order": "none"}, "notes_on_the_results": {"notes": ["No line or strength counts as a value, since the structure is unstable.", "The Born charges, as means over directions and each element's atoms, are 4.15 for La, 4.43 for Al, 3.59 for V and −1.97 for O. A line's dipole needn't follow from the mean Born charges, since their principal values run from 2.79 to 4.00 for V and from −3.95 to −1.00 for O.", "An imaginary frequency means that in r²SCAN the crystal would distort along that vibration. Moving the atoms along the vibration at 63i cm⁻¹ would lower the space group to Cm or C2, or further, depending on how its components are combined."]}, "run_times": {"this_property": ["r²SCAN DFPT Γ-point phonons, permittivity and Born charges with their ground state (12 atoms, 72 k-points, further k-points of its own for the field's response): 31 s on 16 vCPUs (Intel Xeon)."]}}